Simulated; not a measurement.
{"formula": "YFe4Ge2", "space_group": "P4_2/mnm", "property": "surface energy and work function", "of": {"face": "(1 1 0)", "terminations": ["2 Fe, with Fe2Ge at 0.86 Å beneath it as cut", "Y2Ge2, with 2 Fe at 1.48 Å beneath it as cut"]}, "method": {"name": "r²SCAN on a slab", "program": "dft", "known_error": "In our r²SCAN tests on four faces of Fe and Ni, work functions were 0.25 to 1.0 eV too low, and Fe's mean surface energy matched measurement; other magnets' are untested."}, "notes": ["The slab was started in the crystal's magnetic order, and no other was tried at the face.", "The surface stress is rough: in our test on one face of a metal, it went from 0.8 to 1.9 N/m with the mesh and the thickness.", "The moments are sizes, for each element's outermost atoms, however deep those lie. Each is within a sphere whose radius is about 0.4 of its atom's shortest bond, so a change in that bond at the face changes the value by that alone.", "The slab's two sides differ, so its energy and stress are their means, and any pair of numbers is in the order of the terminations.", "The slab is bare and stoichiometric. A learned potential (PET-OMat) chose its cut and starting positions, from which r²SCAN relaxed it, with its middle held. A reconstruction may have been missed, and no other thickness was tried.", "The remaining notes are on the crystal's structure and ground state.", "r²SCAN puts the magnetic metals Cr, Fe and Co too low in energy beside many of their compounds, so one that has been made can seem unstable, most of all where that element is among its competing phases.", "r²SCAN can give a metal moments that are too large, or that the real one lacks, and can choose the wrong order."], "caution": "The crystal's structure or ground state is in some doubt; see the notes after the results.", "values": {"mean_surface_energy_J_per_m2": 1.64, "work_function_eV": [3.99, 3.68], "mean_tensile_surface_stress_averaged_over_directions_N_per_m": 0.9, "outer_atoms_move_out_from_slab_middle_A": [{"Fe": -0.24}, {"Y": -0.13, "Ge": 0.15}], "moment_within_spheres_of_topmost_atoms_μB": [{"Fe": 3.0}, {"Fe": 2.73}], "their_moment_within_spheres_in_the_crystal_μB": [{"Fe": 2.7}, {"Fe": 2.7}]}, "structure": {"cell": {"a": 7.727, "c": 3.562}, "sites": [["Y", "2a", 0, 0, 0], ["Fe", "8i", 0.1515, 0.5774, 0], ["Ge", "4f", 0.2825, 0.2825, 0]], "relaxed_in": "r²SCAN", "starting_structure": "a calculated one from the Materials Cloud three-dimensional crystals database, as copied in the data set Massive Atomic Diversity", "slab": {"atoms": 42, "thickness_A": 16.4, "surface_cell": {"a": 3.56, "b": 10.93, "gamma": 90.0}}}, "ground_state": {"method": "r²SCAN", "program": "dft", "energy_above_hull_meV_per_atom": 69, "magnetic_order": "ferromagnetic"}, "notes_on_the_results": {"notes": ["The cut breaks 20.6 Y–Fe (3.28 Å), 15.4 Fe–Ge (2.44 to 2.49 Å), 7.7 Y–Ge (2.97 to 3.09 Å) and 5.1 Fe–Fe (2.96 Å) bonds per nm², for the two new faces together.", "The remaining notes are on the crystal's structure and ground state.", "Another structure of this formula, one from the Materials Project in space group Pnnm, lies 26 meV per atom below the crystal."]}, "run_times": {"this_property": ["The learned potential PET-OMat, first guess at the structure, which DFT may not use (14 atoms): 13 s on 4 vCPUs (AMD EPYC).", "The learned potential PET-OMat, screening and relaxations of candidate slabs, 3 runs (at most 96 atoms): from 47 s (1 face) to 3.7 min (10 faces) on 16 vCPUs, summing to 5.4 min.", "r²SCAN relaxation in a fixed cell (42 atoms, 44 k-points, spin-polarised, cell with vacuum, 7 steps): 12 s on one H100 GPU.", "r²SCAN single point, 2 runs (spin-polarised): 61 s (14 atoms, 1,008 k-points) and 2.0 min (42 atoms, 80 k-points, cell with vacuum) on 16 vCPUs.", "r²SCAN single point (14 atoms, 960 k-points, spin-polarised): 4.4 min on 4 vCPUs (Intel Xeon 6975P-C).", "r²SCAN relaxation in a fixed cell, 2 runs (spin-polarised, cell with vacuum): 91 s (42 atoms, 25 k-points, 6 steps) and 1.8 min (28 atoms, 55 k-points, 7 steps) on 16 vCPUs (AMD EPYC).", "r²SCAN single point, 3 runs (spin-polarised): from 29 s (14 atoms, 931 k-points) to 2.1 min (28 atoms, 112 k-points, cell with vacuum) on 16 vCPUs (AMD EPYC), summing to 4.1 min.", "Together these used 4.5 vCPU-hours and 12 s of an H100.", "These runs were for 3 cuts of its faces together."]}}